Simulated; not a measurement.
{"formula": "RhPuF6", "space_group": "R-3", "property": "effective masses", "method": {"name": "r²SCAN without spin–orbit coupling or phonons, as the bare bands' conductivity masses, averaged over each edge's carriers at 300 K", "program": "The DFT code and BoltzTraP2 26.3.1"}, "notes": ["A carrier's mass is the harmonic mean over directions.", "The distance to the next band is the least at one k-point, among the states within 0.1 eV of the edge.", "The masses are averaged over magnetic domains.", "A density-of-states mass is that of one band with both spins which would hold as many carriers.", "The moments are held in their order, which a real crystal may have lost at 300 K. Another order, even of nearly the same energy, can halve or double a heavy mass.", "Values are capped at 50 mₑ. A heavier mass is only rough, and the interpolation's noise can make it far too light.", "In reality an actinide's 5f bands are much changed by spin–orbit coupling and by correlation, which are left out, so the figures for any edge that is made of them are only a rough guide.", "Coordinates of k are in the reciprocal axes of the conventional cell.", "The remaining notes are on the crystal's structure and ground state.", "A partly filled 5f shell has several states in r²SCAN, and a calculation can end in one that is up to 0.1 eV per atom above the lowest, with another gap and another ranking of the magnetic orders.", "r²SCAN puts the filled 5f levels of plutonium too high and the empty ones too low, so the real gap may be much wider than r²SCAN's, as it was by 1.5 to 2 eV in our tests of three dioxides.", "The ground state's two gaps alone don't show whether spin–orbit coupling has inverted the bands.", "With spin–orbit coupling a gap in r²SCAN is usually too narrow, unless the bands are inverted, so it needn't be nearer the real one than the gap without.", "r²SCAN can choose the wrong magnetic order, or give one to a crystal that really has none."], "caution": "Some of these results are doubtful; see the notes after them.", "structure": {"cell": {"a": 5.194, "c": 15.507}, "sites": [["Rh", "3a", 0, 0, 0], ["Pu", "3b", 0, 0, 0.5], ["F", "18f", 0.0287, 0.3604, 0.7438]], "relaxed_in": "r²SCAN", "starting_structure": "a calculated one from the Alexandria database"}, "values": {"electron_mass_mₑ": 2.9, "electron_masses_by_direction_mₑ": {"in the ab plane": 2.9, "along c": 3.0}, "electron_density_of_states_mass_mₑ": 3.3, "effective_density_of_conduction_states_at_300_K_per_cm3": 1.5e+20, "conduction_bottom_at": "zone-boundary point k = (0, 0.5, 1)", "distance_to_the_next_conduction_band_of_its_spin_eV": 0.03, "distance_to_the_conduction_bottom_of_the_other_spin_eV": 0.25, "hole_mass_mₑ": "over 50", "hole_masses_by_direction_mₑ": {"in the ab plane": "over 50", "along c": "over 50"}, "hole_density_of_states_mass_mₑ": 23, "effective_density_of_valence_states_at_300_K_per_cm3": 2.7e+21, "valence_top_at": "near k = (0.09, 0.03, 0.73)", "distance_to_the_next_valence_band_of_its_spin_eV": 0.18, "distance_to_the_valence_top_of_the_other_spin_eV": 1.83}, "ground_state": {"method": "r²SCAN", "program": "dft", "energy_above_hull_meV_per_atom": 120, "magnetic_order": "ferromagnetic", "kind_of_order_is_decided_in_this_method": false}, "notes_on_the_results": {"notes": ["Spin–orbit coupling, which is left out, takes much of r²SCAN's gap, so the real masses may be far from these, and even several times lighter.", "The valence band comes within 0.02 eV of its top at the zone-boundary point k = (0, 0.5, 1) too.", "Holes, whose edge lies at a point near k = (0.09, 0.03, 0.73): 53 mₑ in the ab plane and 57 along c, with a harmonic mean of 54. Their band comes within 0.02 eV of that edge at the zone-boundary point k = (0, 0.5, 1), where the gap counts as direct. Their density-of-states mass, that of one band with both spins which would hold as many carriers as all their valleys do, is 22.9 mₑ. At the edge's own wavevector, the next band of its spin lies 0.25 eV lower. Among the states within 0.1 eV of the edge, that vertical distance falls to about 0.18 eV. The other spin's edge lies about 1.83 eV lower.", "The gap of these bands, 0.58 eV, is well under HSE06's, 2.54, so their edges may be other states than the real ones, or have other shapes.", "The remaining notes are on the crystal's structure and ground state.", "The ground state's moments on plutonium are the spins alone, without the orbital moments that spin–orbit coupling brings. The real moments on plutonium, and their order, may be quite different, or they may vanish.", "A distortion to a lower symmetry strains the crystal by up to 2.7% and shifts atoms by up to 0.09 Å, which is averaged out in the structure that is given."], "on_the_method": {"known_error": "We have no test on magnets or on bands as narrow as its holes', whose masses depend strongly on the functional, and whose real carriers often hop as small polarons."}}, "run_times": {"this_property": ["r²SCAN single point with band energies, 6 runs (8 atoms, 336 k-points, spin-polarised): from 3.1 min (bands at 300 k-points) to 5.4 min (bands at 320 k-points) on 16 vCPUs (Intel Xeon), summing to 26 min.", "BoltzTraP2, band interpolation and Boltzmann transport (8 atoms, 6 bands, 754 irreducible k-points): 21 s on 4 vCPUs (AMD EPYC).", "Together these used 7.0 vCPU-hours."]}}